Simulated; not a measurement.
{"formula": "Rb2CaYbSb2", "space_group": "P-4m2", "property": "relaxed structure and formation energy", "method": {"name": "r²SCAN+rVV10", "program": "our DFT code", "known_error": "On compounds with a large volume per atom in our tests, it missed measured formation enthalpies by 0.06 eV per atom and volumes by 1.7% on average. Its competing phases and elements may have used any of our builds. Put on one zero, their energies agreed within 0.13 meV per atom in nine of ten, but about one magnetic run in fifty ended in another state."}, "notes": ["A learned potential took the relaxation's first steps, and DFT finished it. No distortion of lower symmetry was looked for, except any that an order of spins or orbitals brings, so the crystal may be unstable against one.", "The hull is built from a list of measured and predicted phases of these elements, in the same method. Most of those were relaxed by a learned potential and then loosely by DFT, which in a few left the potential's cell as it was.", "The formation energy is relative to bcc Rb, fcc Ca, fcc Yb and rhombohedral Sb.", "Our list of phases has no other structure of this formula, so none was compared.", "r²SCAN binds trivalent Yb too weakly, by about 0.6 eV for each Yb atom beyond its usual error, and divalent YbCl₂ by 0.4, in our tests against measurement.", "With spin–orbit coupling a gap in r²SCAN+rVV10 is usually too narrow, so it needn't be nearer the real one than the gap without."], "caution": "Some of these results are doubtful; see the notes after them.", "structure": {"cell": {"a": 5.315, "c": 8.468}, "sites": [["Rb", "2g", 0, 0.5, 0.3651], ["Ca", "1a", 0, 0, 0], ["Yb", "1b", 0.5, 0.5, 0], ["Sb", "2g", 0, 0.5, 0.803]], "relaxed_in": "r²SCAN+rVV10", "before_relaxation": {"source": "a calculated one from the Open Quantum Materials Database", "space_group": "P-4m2", "cell": {"a": 5.393, "c": 8.567}, "sites": [["Rb", "2g", 0, 0.5, 0.365], ["Ca", "1a", 0, 0, 0], ["Yb", "1b", 0.5, 0.5, 0], ["Sb", "2g", 0, 0.5, 0.8034]]}}, "values": {"formation_energy_eV_per_atom": -0.954, "energy_above_hull_meV_per_atom": 2, "cohesive_energy_eV_per_atom": 2.91, "band_gap_eV": 0.29, "gap_is_direct": true, "least_direct_gap_eV": 0.29, "density_g_per_cm3": 4.36, "volume_Å3_per_atom": 39.87, "magnetic_order": "none", "formation_energy_with_spin_orbit_eV_per_atom": -0.942, "band_gap_with_spin_orbit_eV": 0.0, "states_at_fermi_level_with_spin_orbit_per_eV_per_atom": null, "dimensions_of_bonding": 3, "is_polar": false, "nearest_neighbours_Å": {"Ca–Sb": 3.14, "Yb–Sb": 3.14, "Rb–Sb": 3.71}, "neighbours": {"Rb": "5 Sb (1 at 3.71 and 4 at 4.02 Å), 2 Ca at 4.08 Å, 2 Yb at 4.08 Å and 4 Rb at 4.40 Å [1 more Sb at 4.76 Å]", "Ca": "4 Sb at 3.14 Å, 4 Yb at 3.76 Å and 4 Rb at 4.08 Å", "Yb": "4 Sb at 3.14 Å, 4 Ca at 3.76 Å and 4 Rb at 4.08 Å", "Sb": "2 Ca at 3.14 Å, 2 Yb at 3.14 Å and 5 Rb (1 at 3.71 and 4 at 4.02 Å) [1 more Rb at 4.76 Å]"}, "lowest_mixture_of_other_formulas": [{"formula": "RbCaSb", "space_group": "P4/nmm", "share_of_atoms": 0.5, "formation_energy_eV_per_atom": -0.991, "structure_is_from": "the Materials Project"}, {"formula": "RbYbSb", "space_group": "P4/nmm", "share_of_atoms": 0.5, "formation_energy_eV_per_atom": -0.921, "structure_is_by_analogy": true}], "energy_above_that_mixture_meV_per_atom": 2}, "notes_on_the_results": {"notes": ["The values with spin–orbit coupling rest on a further run, with no atom moved. All the others leave it out. In our tests on six compounds, our DFT code and VASP differed by 0.01 eV per atom on average in the coupling's effect on the formation energy. The states vary steeply with energy near the Fermi level, so their average can be far from the density at that level itself.", "With a gap as narrow as this crystal's, r²SCAN+rVV10 can put the wrong valley lowest, as it does in Ge.", "No moments survive from a start with parallel spins.", "The band gap is direct, at M. The valence bands are as high at a point near k = (0.29, 0.29, 0.33), to within 0.01 eV. r²SCAN puts ytterbium's filled 4f states too high, so the real gap may be much wider than r²SCAN's. Here k is in the reciprocal axes of the conventional cell.", "With spin–orbit coupling any gap is at most 0.03 eV."]}, "run_times": {"relaxation_and_ground_state": ["The learned potential PET-MAD, first guess at the structure, which DFT may not use (6 atoms): 10 s on 4 vCPUs (AMD EPYC).", "Our DFT code, r²SCAN+rVV10 single point, 4 runs (6 atoms): from 4 s (75 k-points) to 13 s (256 k-points) on 4 vCPUs, summing to 39 s.", "Our DFT code, r²SCAN+rVV10 relaxation, 2 runs (6 atoms): 10 s (150 k-points, 2 steps) and 30 s (72 k-points, 6 steps) on 4 vCPUs.", "Our DFT code, r²SCAN+rVV10 single point (6 atoms, 75 k-points, spin-polarised, light settings): 20 s on 4 vCPUs (Intel Xeon).", "Our DFT code, r²SCAN+rVV10 single point with band energies, 2 runs (6 atoms, 96 k-points): 20 s (bands at 22 k-points) and 25 s (bands at 80 k-points) on 4 vCPUs (Intel Xeon).", "Our DFT code, r²SCAN+rVV10+SOC single point with band energies (6 atoms, 75 k-points, bands at 13 k-points): 11 s on 16 vCPUs (Intel Xeon).", "Our DFT code, r²SCAN+rVV10+SOC single point with density of states (6 atoms, 72 k-points, 576-point k-mesh for the density of states): 76 s on 16 vCPUs (Intel Xeon).", "Together these used 33 vCPU-minutes."]}}